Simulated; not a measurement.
{"formula": "ZnO", "space_group": "P6_3mc", "property": "point defect", "of": {"defect": "Cu on Zn's site"}, "method": {"name": "r²SCAN supercell at one k-point, searched from several starting structures in PBEsol, corrected for its size, and set against HSE06's band edges, with the energies of the states that are stable or nearly so from a larger supercell of 140 atoms", "program": "VASP 6.6.1, with our DFT code for the band edges and the permittivity, and pydefect 0.10.1 for the correction", "known_error": "Twenty-four acceptors' levels were 0.26 eV from measured ones on average, and mostly too deep; formation energies were 0.5 eV off for Schottky and Frenkel pairs, nearly all in halides, and a like calculation of neutral oxygen vacancies was 0.8 eV off; those tests had no larger supercell, with which 21 acceptors' error fell from 0.22 to 0.16 eV."}, "notes": ["Charges from +1 to −3 were calculated, in a supercell of 72 atoms whose images lie 9.7 Å apart. There, at one mean-value k-point, away from Γ, VASP relaxed 17 defect structures with PBEsol, and then, with r²SCAN, the best at each charge that the defect held. A relaxation stops, often at its first step in the second functional, once it is predicted to gain under 4 meV more in the first or 8 meV in the second, and that gain is counted. One that runs out of steps may have up to 50 meV left. The size correction (after Kumagai and Oba) uses a static permittivity of 8.8 to 9.7 by axis.", "Where Cu has a partly filled d or f shell, its levels are less sure, since r²SCAN misplaces such a shell.", "O₂ is taken as no richer than at 1000 K and 1 bar, and all else is at 0 K.", "Each charge's spin was chosen in PBEsol, at a k-point that splits degenerate levels, so a higher one may be the true one. Only the nearest neighbours are listed, so longer bonds may be left out. HSE06 often makes so wide a gap too narrow, by a few tenths of an eV or, in the widest, by over 2 eV, so levels may lie further from one edge or both than is given, and one just inside the true gap may be missed. The edges' error also passes into the formation energies of charged states, and of those with a shallow or localised carrier.", "The remaining notes are on the crystal's structure and ground state.", "The gap of an oxide of Zn, Cd, In or tetravalent Sn in r²SCAN is often half the real one."], "caution": "Some of these results are doubtful; see the notes after them.", "values": {"host_band_gap_eV": 2.53, "stable_charges": null, "transition_levels": [{"charges": "+1/0", "above_valence_band_eV": null, "below_conduction_band_eV": null}], "formation_energy_with_fermi_level_at_valence_band_top_eV": {"+1": null, "0": 0.87, "-1": 3.4}, "formation_energy_with_fermi_level_in_mid_gap_eV": 0.87, "growth_for_these_energies": {"favours_the_defect": "most", "chemical_potentials_from_elements_at_0_K_eV": {"Cu": -0.44, "Zn": -2.17}, "in_equilibrium_with": ["solid CuO from the Materials Project"]}, "unpaired_electrons": {"+1": 2, "0": 1}}, "structure": {"cell": {"a": 3.235, "c": 5.212}, "sites": [["Zn", "2b", "1/3", "2/3", 0], ["O", "2b", "1/3", "2/3", 0.3795]], "relaxed_in": "r²SCAN", "starting_structure": "a measured one from the Crystallography Open Database"}, "ground_state": {"method": "r²SCAN", "program": "our DFT code", "energy_above_hull_meV_per_atom": 0, "magnetic_order": "none"}, "notes_on_the_results": {"notes": ["Aligned by the mean electrostatic potential, HSE06's valence-band top lies 0.92 eV below r²SCAN's, and its conduction-band bottom 0.38 eV above r²SCAN's, whose gap is 1.23 eV with the supercell's settings. Unless it is said below, a deep level stays put while those edges move, so its depth changes by that edge's shift.", "With r²SCAN, VASP also relaxed the states that are stable or nearly so in a larger supercell, of 140 atoms whose images lie 12.4 Å apart, and corrected them likewise. That changed their energies by +0.02 eV at +1, 0.00 eV at 0 and −0.03 eV at −1. The results include those changes, while the structures, the relaxation that follows a capture and any other state's energy are the first cell's. Counting from the valence-band top, the first cell alone gave (+1/0) at 0.98 eV. Not all of that is settled.", "No negative state was found to be stable in the gap (though −1 misses by under 0.01 eV).", "At a charge of 0, with one unpaired electron and 70% of the atoms' spin on one Cu, it has 4 O at 1.91 to 2.01 Å, where Zn had 4 O at 1.97 Å. At a charge of +1, with two unpaired electrons and 43% of the atoms' spin on one Cu, it has 4 O at 1.93 Å, where Zn had 4 O at 1.97 Å.", "The following capture's numbers are only for information, and aren't settled, since the energy of one of its two charges isn't. At a charge of +1 the defect can capture an electron from the conduction-band bottom, which frees 1.57 eV. The atoms then move, by 1.0 amu^½ Å in mass-weighted distance, and give 0.37 eV to phonons, so the emission peaks at 1.21 eV. Of that relaxation, 0.21 eV is the correction for the cell's size, mostly for the ions' polarisation beyond it. The motion and its forces are only those within the cell. By the forces that set off that motion, the phonons' mean energy is 60 meV. That makes the band 0.35 eV wide at half its height in the cold, and 0.39 eV at 300 K. The classical barrier to capture and the Huang–Rhys factor are too sensitive to the small forces that were left on the initial structure to be given. Any error in HSE06's gap passes into these energies. Stiff modes rule the phonons' mean energy, so a Huang–Rhys factor made from it would be a lower bound. In our tests in GaN, this method's emission peaks were 0.15 to 0.9 eV too low.", "This method gives each carrier all of its band edge's move from r²SCAN to HSE06, or none of it, though a carrier may really take a part. Carriers that several atoms near the defect share, or that spread widely only in the larger supercell, are given none, which may leave the calculated state too low at a charge of +1. So the energy at a charge of +1 turns on that, and isn't settled. That leaves the list of stable charges and the level (+1/0) unsettled.", "These numbers aren't settled, and are only for information. The charges that came out stable are +1 and 0. With the Fermi level at the valence-band top, the formation energy came out at −0.09 eV at a charge of +1. Counted from the valence-band top, the runs put the level (+1/0) at 0.95 eV.", "With the Fermi level at the valence-band top, the formation energy is 10.98 eV at a charge of −3. By these runs that charge is never stable, and in a larger cell the defect may not keep it."]}, "run_times": {"this_property": ["Our DFT code, r²SCAN single point (4 atoms, 245 k-points): 4 s on 4 vCPUs (Intel Xeon Platinum 8488C).", "Our DFT code, HSE06 single point with band energies (4 atoms, 405 k-points, bands at 1 k-point): 16 s on 16 vCPUs (AMD EPYC).", "Our DFT code, r²SCAN single point with band energies (4 atoms, 486 k-points, bands at 4 k-points): 6 s on 4 vCPUs (Intel Xeon Platinum 8488C).", "Our DFT code, r²SCAN DFPT Γ-point phonons, permittivity and Born charges with their ground state (4 atoms, 600 k-points, 600-point k-mesh for the density and further k-points of its own for the field's response): 44 s on 4 vCPUs (Intel Xeon).", "pydefect, finite-size charge corrections, 21 runs: 2 to 4 s each on 4 vCPUs (Intel Xeon), summing to 54 s.", "Its runs, timed or not, include those on the perfect crystal, and any on an element, but not those behind its hull of competing phases."]}}